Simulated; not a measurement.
{"formula": "ZnInGaSeS3", "space_group": "P1", "property": "band gap under pressure", "method": {"name": "r²SCAN, from cells of slightly less and more volume with the shape and atoms relaxed, at 0 K", "program": "dft", "known_error": "In our tests of r²SCAN on nine mostly stiff crystals without moments, the gap's dE/d ln V was on average 1.0 eV from the measured one and its dE/dP 7 meV per GPa, though a soft crystal's error per GPa can be many times that."}, "notes": ["The remaining notes are on the crystal's structure and ground state.", "The gap in r²SCAN is typically 20 to 30% too narrow, by our tests."], "values": {"gap_slope_with_pressure_meV_per_GPa": 67.7, "gap_slope_with_log_volume_eV": -2.89, "least_direct_gap_slope_with_log_volume_eV": -2.89, "hydrostatic_bulk_modulus_GPa": 42.7}, "structure": {"cell": {"a": 5.581, "b": 5.582, "c": 6.551, "alpha": 114.32, "beta": 114.32, "gamma": 90.82}, "sites": [["Zn", "1a", 0, 0, 0], ["In", "1a", 0.4949, 0.5093, 0.0043], ["Ga", "1a", 0.2546, 0.7648, 0.5099], ["Se", "1a", 0.8902, 0.3761, 0.2872], ["S", "1a", 0.1104, 0.1101, 0.7368], ["S", "1a", 0.367, 0.8976, 0.2684], ["S", "1a", 0.6203, 0.6408, 0.7368]], "relaxed_in": "r²SCAN", "starting_structure": "a calculated one from the Open Quantum Materials Database"}, "ground_state": {"method": "r²SCAN", "program": "dft", "energy_above_hull_meV_per_atom": 12, "band_gap_eV": 2.21, "magnetic_order": "none"}, "notes_on_the_results": {"notes": ["With 2% less and more volume (steps of 0.02 in ln V), and the shape and atoms relaxed, the pressure changes by +0.89 and −0.82 GPa, which is a bulk modulus of 42.7 GPa. Each 1% of volume changes a by 0.38%, b by 0.37% and c by 0.26%, and the angles too.", "The r²SCAN gap changes by +55 meV when squeezed and by −61 meV when stretched, so dE/d ln V is −2.89 eV and dE/dP is 67.7 meV per GPa.", "The gap stays direct, so the least direct gap has nearly the same slope."]}, "run_times": {"this_property": ["r²SCAN relaxation in a fixed cell, 9 runs (7 atoms, 294 k-points): from 11 s (1 step) to 44 s (4 steps) on 16 vCPUs (AMD EPYC), summing to 4.5 min.", "r²SCAN single point with band energies, 3 runs (7 atoms, 4×4×4 k-mesh): from 27 s (bands at 124 k-points) to 28 s (bands at 119 k-points) on 4 vCPUs (AMD EPYC), summing to 82 s.", "Together these used 78 vCPU-minutes."]}}